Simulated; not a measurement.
{"formula": "La2Pt3AuAl4", "space_group": "P-4m2", "property": "optical response and colour of a metal", "method": {"name": "r²SCAN", "program": "dft", "known_error": "In our tests on 21 metals, its reflectance near 633 nm missed the measured one by 4 percentage points in the median, but by 19 to 28 in copper, TiN and AuAl₂, and in an earlier test by 38 in VN."}, "notes": ["The spectrum is that of independent particles, without local fields or spin–orbit coupling. The free electrons' damping isn't calculated, but taken as 0.1 eV. The transitions between bands are smeared by 0.1 eV, and their lifetimes, which would smooth peaks and dips, are left out.", "A reflectance is a flat surface's at normal incidence, and the colour is that of its mirror reflection in daylight. They and ε are means over polarisations. The film is free-standing and has that mean ε, and the sunlight is AM1.5G. The sphere is far smaller than the wavelength, and a value for a range is a mean over photon energy.", "r²SCAN misplaces the f levels of La, so the transitions from or to them are unreliable.", "The lowest plasmon is taken as the first energy at which ε₁ rises through zero with an ε₂ under 2, or under 5 if that zero is sharp. The strongest peak of energy loss can lie far higher. Over 8 eV ε₁ often grazes zero, so the plasmon can be many eV wide, and another zero could have counted. Its energy hasn't been tested against measurement."], "values": {"unscreened_plasma_energy_of_free_electrons_eV": 4.5, "least_unscreened_plasma_energy_over_polarisations_eV": 2.99, "polarisation_of_plasmon_and_onset": "across c", "lowest_plasmon_eV": 13.16, "interband_onset_eV": null, "reflectance_percent": {"450 nm": 53, "550 nm": 54, "633 nm": 63, "650 nm": 63}, "permittivity_at_633_nm": {"ε1": -8.3, "ε2": 13}, "interband_ε2": {"0.5 eV": 81, "0.75 eV": 50, "1 eV": 31, "1.25 eV": 25, "1.5 eV": 23, "2 eV": 12, "3 eV": 5.9, "5 eV": 7.8}, "plasmonic_quality_−ε1/ε2_at_633_nm": 0.64, "colour_CIELAB": {"L*": 79, "a*": 4, "b*": 4, "C*": 5}, "sunlight_absorbed_by_an_opaque_piece_percent": 36, "daylight_through_a_10_nm_film_percent": 35, "width_of_hyperbolic_range_eV": 0.0, "absorption_of_a_small_sphere_in_water_um2_per_um3": {"400 to 700 nm": 27, "700 to 1350 nm": 5.1}, "mean_interband_ε2_from_800_to_2500_nm": 38}, "structure": {"cell": {"a": 4.393, "c": 10.293}, "sites": [["La", "2g", 0, 0.5, 0.2527], ["Pt", "1a", 0, 0, 0], ["Pt", "2g", 0, 0.5, 0.6289], ["Au", "1b", 0.5, 0.5, 0], ["Al", "1c", 0.5, 0.5, 0.5], ["Al", "1d", 0, 0, 0.5], ["Al", "2g", 0, 0.5, 0.8714]], "relaxed_in": "r²SCAN", "starting_structure": "a calculated one from the Alexandria database"}, "ground_state": {"method": "r²SCAN", "program": "dft", "energy_above_hull_meV_per_atom": 15, "magnetic_order": "none"}, "notes_on_the_results": {"notes": ["The free electrons' plasma energy is 4.50 eV (5.1 across c and 3.0 along c). The plasmon is given for light polarised across c, where the crystal conducts best. That polarisation's ε₁ first rises through zero at 3.20 eV, but with an ε₂ of 5.8 that is too damped to count as a plasmon. The lowest zero that is sharp, or has little loss, is the plasmon at 13.16 eV.", "Up to 8 eV, the mean ε₂ of the transitions between bands has a local peak of 9.5 at 4.7 eV. For light polarised across c, the ε₂ of the transitions between bands is already over 1 at 0.3 eV, the lowest energy that is looked at, so no onset is given. A clear window, in which it stays under 1 just above the plasmon, is looked for only where the plasmon lies under 5 eV.", "At 633 nm, depending on the polarisation, it reflects 61% across c and 66% along c, a contrast of 5 points.", "Between 0.5 and 5 eV, a small sphere of it in water absorbs with its most prominent peak at 3.00 eV, where its cross-section for each volume is 48 μm² per μm³ and ε is −2.7 + 5.8i for the polarisation that absorbs most. By 5 eV that cross-section has risen further, to 63. The sphere's plasmon needs ε₁ near −3.5 and a small ε₂.", "From 2.95 eV to 3.20 eV, ε₁ is negative for one polarisation and positive for another, and that is the widest of several such stretches. But to count as hyperbolic it has to be larger in size than ε₂ in both, and no such range is 0.05 eV wide. Within that stretch it comes nearest at 3.10 eV, where ε is −1.3 + 5.5i across c and 1.4 + 6.3i along c."]}, "run_times": {"this_property": ["r²SCAN single point with independent-particle optics (10 atoms, 294 k-points, 147-point k-mesh for the optics, 155 bands, k·p interpolation between the k-points): 97 s on 4 vCPUs (AMD EPYC)."]}}